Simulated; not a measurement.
{"formula": "Na2CaGeCl6", "space_group": "R3", "property": "Bader charges", "method": {"name": "r²SCAN+rVV10, with Bader's analysis of the density", "program": "our DFT code", "known_error": "In our tests on over 100 crystals, our DFT code's and VASP's mean charges of an element differed by 0.01 e in the median, and by about 0.3 e at most, in perchlorates, where our DFT code's match a calculation with all the electrons."}, "notes": ["A Bader charge is not an oxidation state: in a salt it's usually smaller, and in an alloy it also counts how the atoms share the space.", "Our own script averages the atoms' charges, and gives any maximum of the density on a bond between two like atoms of a non-metal or metalloid to those atoms.", "The remaining notes are on the crystal's structure and ground state.", "The gap of a halide in r²SCAN+rVV10 is typically 25 to 35% too narrow, by our tests."], "values": {"mean_charges_e": {"Na": 0.88, "Ca": 1.6, "Ge": 1.21, "Cl": -0.76}, "mean_basin_volumes_Å3": {"Na": 9.2, "Ca": 13.2, "Ge": 16.6, "Cl": 33.5}}, "structure": {"cell": {"a": 6.878, "c": 18.422}, "sites": [["Na", "3a", 0, 0, 0], ["Na", "3a", 0, 0, 0.4989], ["Ca", "3a", 0, 0, 0.1985], ["Ge", "3a", 0, 0, 0.6968], ["Cl", "9b", 0.0335, 0.3502, 0.7693], ["Cl", "9b", 0.0365, 0.6776, 0.2709]], "relaxed_in": "r²SCAN+rVV10", "starting_structure": "a calculated one from the Alexandria database"}, "ground_state": {"method": "r²SCAN+rVV10", "program": "our DFT code", "energy_above_hull_meV_per_atom": 40, "magnetic_order": "none"}, "run_times": {"this_property": ["Our DFT code, r²SCAN+rVV10 single point with Bader charges (10 atoms, 196 k-points): 58 s on 4 vCPUs (Intel Xeon)."]}}